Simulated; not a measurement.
{"formula": "NaBe2GaCl6", "space_group": "C2/c", "property": "orbital make-up of the electronic states", "method": {"name": "r²SCAN, with Löwdin's projections of the states", "program": "our DFT code", "known_error": "In our tests on 61 crystals, our DFT code and VASP agreed within 0.05 eV on a centre and 1 point on a share nine times in ten, but another choice of orbitals often changes a share by 10 to 60% of itself, and typically moves a centre by 0.1 eV, or by 0.3 for an early metal's d and 0.7 for a metal's p."}, "notes": ["Our DFT code projects the states on free atoms' orbitals, made orthogonal by Löwdin's method, and our own script averages over energy, so counts and shares are approximate.", "A shell's centre is the mean energy of the middle 80% of its filled states, over all its element's atoms, and its marks are the means around their 10% and 90% points. Its count includes its share of the bonds, so a formally empty shell has one too.", "Energies are from the valence-band top, and states are counted down to −17 eV. A shell may have gaps between its marks, so its centre is a mean and needn't be a level. Weight in a distant band can pull a mark far out, and the centre too.", "The shares of the highest filled and the lowest empty state are means over any states that are degenerate with them. Those within 0.3 eV can differ, since a flatter band nearby can outweigh that state.", "The rest of the states lies in shells that aren't named, such as most elements' outer s, or in no orbital, as between the atoms. Most metals' empty p shells aren't projected on, so their neighbours' counts and shares take in part of that weight.", "The remaining notes are on the crystal's structure and ground state.", "The gap of a halide in r²SCAN is typically 25 to 35% too narrow, by our tests."], "structure": {"cell": {"a": 12.505, "b": 11.507, "c": 6.54, "beta": 105.52}, "sites": [["Na", "4e", 0, 0.1045, 0.25], ["Be", "8f", 0.2136, 0.4138, 0.2533], ["Ga", "4e", 0, 0.6959, 0.25], ["Cl", "8f", 0.1213, 0.0852, 0.6653], ["Cl", "8f", 0.1509, 0.2575, 0.1694], ["Cl", "8f", 0.1485, 0.4688, 0.504]], "relaxed_in": "r²SCAN", "starting_structure": "a calculated one from the Alexandria database"}, "values": {"filled_shells": {"Ga 4s": {"electrons_per_atom": 1.9, "centre_eV": -2.1, "lower_mark_eV": -4.4, "upper_mark_eV": 0.0}, "Ga 4p": {"electrons_per_atom": 0.7, "centre_eV": null, "lower_mark_eV": null, "upper_mark_eV": -1.5}, "Cl 3p": {"electrons_per_atom": 5.4, "centre_eV": -2.27, "lower_mark_eV": -4.2, "upper_mark_eV": -1.0}}, "shares_within_0.3_eV_of_the_valence_band_top_percent": {"Cl 3p": 55, "Ga 4s": 42, "Ga 4p": 1, "the rest": 2}, "shares_within_0.3_eV_of_the_conduction_band_bottom_percent": {"Ga 4p": 84, "Cl 3p": 6, "the rest": 11}, "shares_of_the_highest_filled_state_percent": {"Cl 3p": 56, "Ga 4s": 41, "Ga 4p": 1, "the rest": 2}, "shares_of_the_lowest_empty_state_percent": {"Ga 4p": 85, "Cl 3p": 4, "the rest": 10}}, "ground_state": {"method": "r²SCAN", "program": "our DFT code", "energy_above_hull_meV_per_atom": 63, "magnetic_order": "none"}, "notes_on_the_results": {"notes": ["Part of Ga 4p lies far down, among the s bands, which pull its lower mark down to −14.6 eV, and can pull its centre too, which comes out at −3.94 eV, so neither is given as a value."]}, "run_times": {"this_property": ["Our DFT code, r²SCAN single point with density of states (20 atoms, 36 k-points, 441-point k-mesh for the density of states): 46 s on 16 vCPUs (Intel Xeon)."]}}